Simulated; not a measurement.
{"formula": "SnGeTe2", "space_group": "Pnma", "property": "infrared spectrum", "method": {"name": "r²SCAN+rVV10, from the harmonic vibrations at Γ and the Born charges, with the response to a field in r²SCAN", "program": "dft", "known_error": "In our tests of r²SCAN on 200 measured infrared and Raman lines of 41 crystals, half of the frequencies were within 1.6% and nine in ten within 7%, soft ones worst, but no intensity was compared with a measurement."}, "notes": ["By symmetry, the optical modes are 8Ag + 4B1g + 8B2g + 4B3g, seen in Raman spectra alone; 7B1u + 3B2u + 7B3u, seen in infrared spectra alone; and 4Au, seen in neither.", "Only a few kinds of bond are examined in naming a mode's motion, so it may also stretch others.", "The lines are at their harmonic, transverse frequencies, and a negative one is imaginary. Stability away from Γ wasn't calculated. Intensities are areas, averaged over directions and for a mole of the formula as it's written. A relative one has the largest as 100, and is null where symmetry forbids the line. Brackets give the direction of the field that is absorbed. Only the main shares of the kinetic energy are given.", "The values leave out spin–orbit coupling."], "caution": "Some of these results are doubtful; see the notes after them.", "values": {"infrared_active_lines": 17, "strongest_line_cm-1": 116, "its_intensity_km_per_mol": 205, "total_intensity_km_per_mol": 749, "highest_polar_longitudinal_frequency_cm-1": 183, "lines": [{"frequency_cm-1": -15, "symmetry": "Au", "relative_intensity": null, "raman_active": false, "kinetic_energy": "Te 59%, Sn 23%, Ge 17%"}, {"frequency_cm-1": -10, "symmetry": "B1u (∥ c)", "relative_intensity": 0, "raman_active": false, "kinetic_energy": "Te 57%, Sn 27%, Ge 16%"}, {"frequency_cm-1": 23, "symmetry": "Ag", "relative_intensity": null, "raman_active": true, "kinetic_energy": "Te 62%, Sn 23%, Ge 16%"}, {"frequency_cm-1": 24, "symmetry": "B2g", "relative_intensity": null, "raman_active": true, "kinetic_energy": "Te 59%, Sn 21%, Ge 20%"}, {"frequency_cm-1": 29, "symmetry": "B3u (∥ a)", "relative_intensity": 0, "raman_active": false, "kinetic_energy": "Te 56%, Sn 34%"}, {"frequency_cm-1": 30, "symmetry": "B1g", "relative_intensity": null, "raman_active": true, "kinetic_energy": "Sn 53%, Te 47%"}, {"frequency_cm-1": 31, "symmetry": "B3g", "relative_intensity": null, "raman_active": true, "kinetic_energy": "Sn 53%, Te 46%"}, {"frequency_cm-1": 35, "symmetry": "Ag", "relative_intensity": null, "raman_active": true, "kinetic_energy": "Te 50%, Sn 40%"}, {"frequency_cm-1": 36, "symmetry": "B2g", "relative_intensity": null, "raman_active": true, "kinetic_energy": "Te 51%, Sn 43%"}, {"frequency_cm-1": 36, "symmetry": "B2u (∥ b)", "relative_intensity": 6, "raman_active": false, "kinetic_energy": "Te 56%, Sn 27%, Ge 17%"}, {"frequency_cm-1": 40, "symmetry": "Au", "relative_intensity": null, "raman_active": false, "kinetic_energy": "Te 53%, Sn 31%, Ge 15%"}, {"frequency_cm-1": 43, "symmetry": "B1g", "relative_intensity": null, "raman_active": true, "kinetic_energy": "Te 62%, Ge 38%"}, {"frequency_cm-1": 44, "symmetry": "B3u (∥ a)", "relative_intensity": 0, "raman_active": false, "kinetic_energy": "Te 67%, Ge 22%"}, {"frequency_cm-1": 44, "symmetry": "B3g", "relative_intensity": null, "raman_active": true, "kinetic_energy": "Te 62%, Ge 37%"}, {"frequency_cm-1": 55, "symmetry": "Ag", "relative_intensity": null, "raman_active": true, "kinetic_energy": "Te 63%, Ge 30%"}, {"frequency_cm-1": 56, "symmetry": "B2g", "relative_intensity": null, "raman_active": true, "kinetic_energy": "Te 65%, Ge 28%"}, {"frequency_cm-1": 58, "symmetry": "B1u (∥ c)", "relative_intensity": 0, "raman_active": false, "kinetic_energy": "Te 66%, Sn 20%"}, {"frequency_cm-1": 68, "symmetry": "B3u (∥ a)", "relative_intensity": 36, "raman_active": false, "kinetic_energy": "Sn 48%, Te 38%"}, {"frequency_cm-1": 69, "symmetry": "B1u (∥ c)", "relative_intensity": 0, "raman_active": false, "kinetic_energy": "Sn 48%, Te 39%"}, {"frequency_cm-1": 75, "symmetry": "Ag", "relative_intensity": null, "raman_active": true, "kinetic_energy": "Sn 48%, Te 41%"}, {"frequency_cm-1": 76, "symmetry": "B2g", "relative_intensity": null, "raman_active": true, "kinetic_energy": "Sn 48%, Te 43%"}, {"frequency_cm-1": 114, "symmetry": "B1g", "relative_intensity": null, "raman_active": true, "kinetic_energy": "Te 53%, Sn 46%", "motion": "stretches Sn–Te"}, {"frequency_cm-1": 115, "symmetry": "B2u (∥ b)", "relative_intensity": 58, "raman_active": false, "kinetic_energy": "Te 53%, Sn 47%", "motion": "stretches Sn–Te"}, {"frequency_cm-1": 116, "symmetry": "B3g", "relative_intensity": null, "raman_active": true, "kinetic_energy": "Te 54%, Sn 45%", "motion": "stretches Sn–Te"}, {"frequency_cm-1": 116, "symmetry": "Au", "relative_intensity": null, "raman_active": false, "kinetic_energy": "Te 55%, Sn 45%", "motion": "stretches Sn–Te"}, {"frequency_cm-1": 116, "symmetry": "B3u (∥ a)", "relative_intensity": 100, "raman_active": false, "kinetic_energy": "Te 69%, Sn 26%", "motion": "stretches Sn–Te"}, {"frequency_cm-1": 117, "symmetry": "B1u (∥ c)", "relative_intensity": 0, "raman_active": false, "kinetic_energy": "Te 69%, Sn 27%", "motion": "stretches Sn–Te"}, {"frequency_cm-1": 119, "symmetry": "Ag", "relative_intensity": null, "raman_active": true, "kinetic_energy": "Te 64%, Sn 26%", "motion": "stretches Sn–Te"}, {"frequency_cm-1": 122, "symmetry": "B2g", "relative_intensity": null, "raman_active": true, "kinetic_energy": "Te 63%, Sn 27%", "motion": "stretches Sn–Te"}, {"frequency_cm-1": 143, "symmetry": "B3u (∥ a)", "relative_intensity": 50, "raman_active": false, "kinetic_energy": "Ge 63%, Te 35%", "motion": "stretches Ge–Te"}, {"frequency_cm-1": 143, "symmetry": "B1u (∥ c)", "relative_intensity": 0, "raman_active": false, "kinetic_energy": "Ge 66%, Te 32%", "motion": "stretches Ge–Te"}, {"frequency_cm-1": 146, "symmetry": "Ag", "relative_intensity": null, "raman_active": true, "kinetic_energy": "Ge 54%, Te 36%", "motion": "stretches Ge–Te"}, {"frequency_cm-1": 147, "symmetry": "Au", "relative_intensity": null, "raman_active": false, "kinetic_energy": "Ge 67%, Te 33%", "motion": "stretches Ge–Te"}, {"frequency_cm-1": 147, "symmetry": "B2g", "relative_intensity": null, "raman_active": true, "kinetic_energy": "Ge 59%, Te 37%", "motion": "stretches Ge–Te"}, {"frequency_cm-1": 147, "symmetry": "B2u (∥ b)", "relative_intensity": 57, "raman_active": false, "kinetic_energy": "Ge 67%, Te 33%", "motion": "stretches Ge–Te"}, {"frequency_cm-1": 147, "symmetry": "Ag", "relative_intensity": null, "raman_active": true, "kinetic_energy": "Te 49%, Sn 45%", "motion": "stretches Sn–Te"}, {"frequency_cm-1": 149, "symmetry": "B2g", "relative_intensity": null, "raman_active": true, "kinetic_energy": "Sn 50%, Te 48%", "motion": "stretches Sn–Te"}, {"frequency_cm-1": 151, "symmetry": "B1u (∥ c)", "relative_intensity": 19, "raman_active": false, "kinetic_energy": "Sn 50%, Te 48%", "motion": "stretches Sn–Te"}, {"frequency_cm-1": 152, "symmetry": "B3g", "relative_intensity": null, "raman_active": true, "kinetic_energy": "Ge 62%, Te 38%", "motion": "stretches Ge–Te"}, {"frequency_cm-1": 152, "symmetry": "B1g", "relative_intensity": null, "raman_active": true, "kinetic_energy": "Ge 61%, Te 39%", "motion": "stretches Ge–Te"}, {"frequency_cm-1": 153, "symmetry": "B3u (∥ a)", "relative_intensity": 15, "raman_active": false, "kinetic_energy": "Sn 52%, Te 45%", "motion": "stretches Sn–Te"}, {"frequency_cm-1": 179, "symmetry": "B1u (∥ c)", "relative_intensity": 19, "raman_active": false, "kinetic_energy": "Ge 69%, Te 31%", "motion": "stretches Ge–Te"}, {"frequency_cm-1": 180, "symmetry": "B3u (∥ a)", "relative_intensity": 4, "raman_active": false, "kinetic_energy": "Ge 66%, Te 33%", "motion": "stretches Ge–Te"}, {"frequency_cm-1": 182, "symmetry": "Ag", "relative_intensity": null, "raman_active": true, "kinetic_energy": "Ge 63%, Te 36%", "motion": "stretches Ge–Te"}, {"frequency_cm-1": 186, "symmetry": "B2g", "relative_intensity": null, "raman_active": true, "kinetic_energy": "Ge 65%, Te 35%", "motion": "stretches Ge–Te"}]}, "structure": {"cell": {"a": 6.444, "b": 4.175, "c": 19.996}, "sites": [["Sn", "4c", 0.156, 0.25, 0.057], ["Ge", "4c", 0.3279, 0.25, 0.8365], ["Te", "4c", 0.1172, 0.25, 0.4266], ["Te", "4c", 0.3943, 0.25, 0.6592]], "relaxed_in": "r²SCAN+rVV10", "starting_structure": "a calculated one from the Alexandria database"}, "ground_state": {"method": "r²SCAN+rVV10", "program": "dft", "energy_above_hull_meV_per_atom": 109, "magnetic_order": "none"}, "notes_on_the_results": {"notes": ["The Born charges, as means over directions and each element's atoms, are 3.08 for Sn, 1.90 for Ge and −2.49 for Te. A line's dipole needn't follow from the mean Born charges, since their principal values run from 1.43 to 4.47 for Sn, from 1.39 to 2.39 for Ge and from −3.68 to −1.16 for Te.", "The lowest vibration at Γ, at 15i cm⁻¹, is too near zero to tell whether the crystal would distort.", "The remaining notes are on the crystal's structure and ground state.", "Another structure of this formula, one from Alexandria in space group R-3m, lies 73 meV per atom below the crystal.", "In r²SCAN+rVV10, a gap as narrow as this crystal's is often half the real one, or less."]}, "run_times": {"this_property": ["r²SCAN+rVV10 finite-difference Γ-point phonons with their ground state, 2 runs (16 atoms): 7.0 min (80 k-points) and 8.5 min (280 k-points) on 16 vCPUs.", "r²SCAN DFPT permittivity and Born charges with their ground state (16 atoms, 80 k-points, 198-point k-mesh for the density and further k-points of its own for the field's response): 3.0 min on 16 vCPUs (AMD EPYC).", "Together these used 4.9 vCPU-hours."]}}